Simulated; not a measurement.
{"material": "amorphous Nb₀.₈Zr₀.₂O₂.₄ on GaN", "family": "amorphous insulators on GaN and silicon carbide", "design": {"channel": "GaN", "host": "Nb", "guest": "Zr", "share": 0.2, "nitrogen": 0}, "what": "one periodic stack of amorphous Nb₀.₈Zr₀.₂O₂.₄ and GaN(0001), with two interfaces", "formula": "Ga120Nb24Zr6H18N120O81", "method": "Quenched from the melt with the learned potential PET-MAD, and partly relaxed in r²SCAN with the channel's inner planes held. The barriers use this stack's line-up, HSE06 edges for the channel, and dielectric-dependent PBE0 edges for the vibrating glass. The channel is two mirrored halves, whose backs are capped with hydrogen and face each other across a gap.", "check_against_measurements": {"summary": "Barriers for holes were compared with 18 photoemission values from three groups, mostly of simple oxides on GaN. A change of insulator within one group's values was 0.63 eV off, against 1.03 eV for predicting no change, but among the metal oxides alone it was hardly better than predicting no change. Barriers for electrons failed the same check (1.6 eV off, no better than no change), and oxynitrides, the interface's own dipole and the other properties are unchecked.", "properties": {"barrier for holes": {"bar": "missed, with an error in a change of 0.63 eV, where 0.5 was allowed and predicting no change gives 1.03", "least_change_taken_as_resolved": "0.65 eV"}}, "failed": {"barrier for electrons": "an error in a change of 1.63 eV, against a bar of 0.50 and 1.60 for predicting no change"}}, "known_limit": "Against 12 measured cases on GaN and SiC, ten of this method's conduction edges were within about 0.8 eV, as often high as low. MgO's was about 3 eV too low, and that of an oxide of Al and Ti 1.5 eV too high. So a change in the barrier for electrons between insulators was no better than predicting none.", "caveats": ["By our own rule, a cell is partly crystallised if its cations' strongest Bragg peak is over half a perfect crystal's. Glassy ones have 0.15 to 0.4 of it, and some lie between.", "The hybrid's gaps of these glasses can miss those of real films by about 2 eV either way. Silica's is 9.9 eV against a measured 8.9 (Afanas'ev and Stesmans, 2000), and MgO's barriers on GaN are 2.3 eV for holes and 0.1 for electrons, against a measured 1.2 and 2.8 (Supardan and colleagues, 2019)."], "quench_ps": 13.8, "partly_crystallised": false, "strongest_bragg_peak_of_the_cations": 0.36, "barriers_ev": {"electrons": 1.129, "holes": 0.837}, "r2scan_gap_at_one_k_point_ev": 2.361, "largest_force_left_ev_angstrom": 0.064, "structure_from_learned_potential": {"lattice_angstrom": [[9.567, 5.524, 0.0], [-9.567, 5.524, 0.0], [0.0, 0.0, 49.227]], "sites_fractional": [["Ga", 0.9999, 0.5046, 0.5719], ["Ga", 0.1717, 0.8376, 0.5698], ["Ga", 0.0034, 0.0049, 0.5704], ["Ga", 0.1731, 0.337, 0.5697], ["Ga", 0.337, 0.6692, 0.5682], ["Ga", 0.3344, 0.1681, 0.5697], ["Ga", 0.5071, 0.5061, 0.5692], ["Ga", 0.6715, 0.8357, 0.5706], ["Ga", 0.5012, 0.0027, 0.5698], ["Ga", 0.6693, 0.3341, 0.5693], ["Ga", 0.8348, 0.6688, 0.5702], ["Ga", 0.8311, 0.1643, 0.5695], ["N", 0.1673, 0.6676, 0.5575], ["N", 0.3364, 0.0034, 0.5562], ["N", 0.1687, 0.1692, 0.5566], ["N", 0.3377, 0.502, 0.556], ["N", 0.5051, 0.8376, 0.5574], ["N", 0.5023, 0.3358, 0.5577], ["N", 0.6712, 0.6712, 0.5562], ["N", 0.8365, 0.0015, 0.5566], ["N", 0.6677, 0.1674, 0.5561], ["N", 0.835, 0.5021, 0.5571], ["N", 0.0031, 0.8368, 0.5581], ["N", 0.0018, 0.3362, 0.5593], ["Ga", 0.1662, 0.6665, 0.5175], ["Ga", 0.3339, 0.0005, 0.517], ["Ga", 0.1667, 0.1667, 0.5172], ["Ga", 0.334, 0.4999, 0.5168], ["Ga", 0.5015, 0.8345, 0.5174], ["Ga", 0.5002, 0.3335, 0.5175], ["Ga", 0.6674, 0.6675, 0.5171], ["Ga", 0.8337, 0.9999, 0.5173], ["Ga", 0.6666, 0.1665, 0.517], ["Ga", 0.8337, 0.5004, 0.5174], ["Ga", 0.0003, 0.834, 0.5178], ["Ga", 0.0003, 0.334, 0.5181], ["N", 0.0, 0.5, 0.5042], ["N", 0.1667, 0.8333, 0.5042], ["N", 0.0, 0.0, 0.5042], ["N", 0.1667, 0.3333, 0.5042], ["N", 0.3333, 0.6667, 0.5042], ["N", 0.3333, 0.1667, 0.5042], ["N", 0.5, 0.5, 0.5042], ["N", 0.6667, 0.8333, 0.5042], ["N", 0.5, 0.0, 0.5042], ["N", 0.6667, 0.3333, 0.5042], ["N", 0.8333, 0.6667, 0.5042], ["N", 0.8333, 0.1667, 0.5042], ["Ga", 0.0, 0.5, 0.4644], ["Ga", 0.1667, 0.8333, 0.4644], ["Ga", 0.0, 0.0, 0.4644], ["Ga", 0.1667, 0.3333, 0.4644], ["Ga", 0.3333, 0.6667, 0.4644], ["Ga", 0.3333, 0.1667, 0.4644], ["Ga", 0.5, 0.5, 0.4644], ["Ga", 0.6667, 0.8333, 0.4644], ["Ga", 0.5, 0.0, 0.4644], ["Ga", 0.6667, 0.3333, 0.4644], ["Ga", 0.8333, 0.6667, 0.4644], ["Ga", 0.8333, 0.1667, 0.4644], ["N", 0.1667, 0.6667, 0.4514], ["N", 0.3333, 1.0, 0.4514], ["N", 0.1667, 0.1667, 0.4514], ["N", 0.3333, 0.5, 0.4514], ["N", 0.5, 0.8333, 0.4514], ["N", 0.5, 0.3333, 0.4514], ["N", 0.6667, 0.6667, 0.4514], ["N", 0.8333, 1.0, 0.4514], ["N", 0.6667, 0.1667, 0.4514], ["N", 0.8333, 0.5, 0.4514], ["N", 0.0, 0.8333, 0.4514], ["N", 1.0, 0.3333, 0.4514], ["Ga", 0.1667, 0.6667, 0.4117], ["Ga", 0.3333, 1.0, 0.4117], ["Ga", 0.1667, 0.1667, 0.4117], ["Ga", 0.3333, 0.5, 0.4117], ["Ga", 0.5, 0.8333, 0.4117], ["Ga", 0.5, 0.3333, 0.4117], ["Ga", 0.6667, 0.6667, 0.4117], ["Ga", 0.8333, 1.0, 0.4117], ["Ga", 0.6667, 0.1667, 0.4117], ["Ga", 0.8333, 0.5, 0.4117], ["Ga", 0.0, 0.8333, 0.4117], ["Ga", 1.0, 0.3333, 0.4117], ["N", 0.0, 0.5, 0.3987], ["N", 0.1667, 0.8333, 0.3987], ["N", 0.0, 0.0, 0.3987], ["N", 0.1667, 0.3333, 0.3987], ["N", 0.3333, 0.6667, 0.3987], ["N", 0.3333, 0.1667, 0.3987], ["N", 0.5, 0.5, 0.3987], ["N", 0.6667, 0.8333, 0.3987], ["N", 0.5, 0.0, 0.3987], ["N", 0.6667, 0.3333, 0.3987], ["N", 0.8333, 0.6667, 0.3987], ["N", 0.8333, 0.1667, 0.3987], ["Ga", 0.0, 0.5, 0.3589], ["Ga", 0.1667, 0.8333, 0.3589], ["Ga", 0.0, 0.0, 0.3589], ["Ga", 0.1667, 0.3333, 0.3589], ["Ga", 0.3333, 0.6667, 0.3589], ["Ga", 0.3333, 0.1667, 0.3589], ["Ga", 0.5, 0.5, 0.3589], ["Ga", 0.6667, 0.8333, 0.3589], ["Ga", 0.5, 0.0, 0.3589], ["Ga", 0.6667, 0.3333, 0.3589], ["Ga", 0.8333, 0.6667, 0.3589], ["Ga", 0.8333, 0.1667, 0.3589], ["N", 0.1667, 0.6667, 0.3459], ["N", 0.3333, 1.0, 0.3459], ["N", 0.1667, 0.1667, 0.3459], ["N", 0.3333, 0.5, 0.3459], ["N", 0.5, 0.8333, 0.3459], ["N", 0.5, 0.3333, 0.3459], ["N", 0.6667, 0.6667, 0.3459], ["N", 0.8333, 1.0, 0.3459], ["N", 0.6667, 0.1667, 0.3459], ["N", 0.8333, 0.5, 0.3459], ["N", 0.0, 0.8333, 0.3459], ["N", 1.0, 0.3333, 0.3459], ["H", 0.3333, 1.0, 0.3252], ["H", 0.1667, 0.1667, 0.3252], ["H", 0.3333, 0.5, 0.3252], ["H", 0.5, 0.8333, 0.3252], ["H", 0.6667, 0.6667, 0.3252], ["H", 0.6667, 0.1667, 0.3252], ["H", 0.8333, 0.5, 0.3252], ["H", 0.0, 0.8333, 0.3252], ["H", 1.0, 0.3333, 0.3252], ["Ga", 0.0016, 0.5018, 0.0005], ["Ga", 0.1612, 0.8292, 0.0008], ["Ga", 0.997, 0.9996, 0.0011], ["Ga", 0.1627, 0.3343, 0.9997], ["Ga", 0.3314, 0.6668, 0.0021], ["Ga", 0.3294, 0.1632, 0.0022], ["Ga", 0.4932, 0.4947, 0.999], ["Ga", 0.6669, 0.8325, 0.0013], ["Ga", 0.4965, 0.9975, 0.0005], ["Ga", 0.6617, 0.3289, 0.9992], ["Ga", 0.8274, 0.6606, 0.9971], ["Ga", 0.8359, 0.1718, 0.9994], ["N", 0.1651, 0.667, 0.0143], ["N", 0.329, 0.9954, 0.0138], ["N", 0.1638, 0.168, 0.0132], ["N", 0.3309, 0.4989, 0.013], ["N", 0.5015, 0.8343, 0.0135], ["N", 0.4975, 0.3311, 0.0131], ["N", 0.6628, 0.6608, 0.012], ["N", 0.8323, 0.0036, 0.0131], ["N", 0.665, 0.1648, 0.0122], ["N", 0.8292, 0.4965, 0.0116], ["N", 0.9919, 0.8276, 0.0126], ["N", 0.9999, 0.3358, 0.0138], ["Ga", 0.1663, 0.6667, 0.0534], ["Ga", 0.3328, 0.999, 0.0531], ["Ga", 0.1662, 0.1673, 0.0529], ["Ga", 0.3332, 0.4994, 0.0527], ["Ga", 0.5006, 0.8339, 0.053], ["Ga", 0.5003, 0.3336, 0.0527], ["Ga", 0.6666, 0.6652, 0.0521], ["Ga", 0.8335, 0.0012, 0.0528], ["Ga", 0.6669, 0.1667, 0.0523], ["Ga", 0.8327, 0.4999, 0.052], ["Ga", 0.9984, 0.8318, 0.0524], ["Ga", 0.0003, 0.3338, 0.0529], ["N", 0.0, 0.5, 0.0658], ["N", 0.1667, 0.8333, 0.0658], ["N", 0.0, 0.0, 0.0658], ["N", 0.1667, 0.3333, 0.0658], ["N", 0.3333, 0.6667, 0.0658], ["N", 0.3333, 0.1667, 0.0658], ["N", 0.5, 0.5, 0.0658], ["N", 0.6667, 0.8333, 0.0658], ["N", 0.5, 0.0, 0.0658], ["N", 0.6667, 0.3333, 0.0658], ["N", 0.8333, 0.6667, 0.0658], ["N", 0.8333, 0.1667, 0.0658], ["Ga", 0.0, 0.5, 0.1055], ["Ga", 0.1667, 0.8333, 0.1055], ["Ga", 0.0, 0.0, 0.1055], ["Ga", 0.1667, 0.3333, 0.1055], ["Ga", 0.3333, 0.6667, 0.1055], ["Ga", 0.3333, 0.1667, 0.1055], ["Ga", 0.5, 0.5, 0.1055], ["Ga", 0.6667, 0.8333, 0.1055], ["Ga", 0.5, 0.0, 0.1055], ["Ga", 0.6667, 0.3333, 0.1055], ["Ga", 0.8333, 0.6667, 0.1055], ["Ga", 0.8333, 0.1667, 0.1055], ["N", 0.1667, 0.6667, 0.1185], ["N", 0.3333, 1.0, 0.1185], ["N", 0.1667, 0.1667, 0.1185], ["N", 0.3333, 0.5, 0.1185], ["N", 0.5, 0.8333, 0.1185], ["N", 0.5, 0.3333, 0.1185], ["N", 0.6667, 0.6667, 0.1185], ["N", 0.8333, 1.0, 0.1185], ["N", 0.6667, 0.1667, 0.1185], ["N", 0.8333, 0.5, 0.1185], ["N", 0.0, 0.8333, 0.1185], ["N", 1.0, 0.3333, 0.1185], ["Ga", 0.1667, 0.6667, 0.1583], ["Ga", 0.3333, 1.0, 0.1583], ["Ga", 0.1667, 0.1667, 0.1583], ["Ga", 0.3333, 0.5, 0.1583], ["Ga", 0.5, 0.8333, 0.1583], ["Ga", 0.5, 0.3333, 0.1583], ["Ga", 0.6667, 0.6667, 0.1583], ["Ga", 0.8333, 1.0, 0.1583], ["Ga", 0.6667, 0.1667, 0.1583], ["Ga", 0.8333, 0.5, 0.1583], ["Ga", 0.0, 0.8333, 0.1583], ["Ga", 1.0, 0.3333, 0.1583], ["N", 0.0, 0.5, 0.1713], ["N", 0.1667, 0.8333, 0.1713], ["N", 0.0, 0.0, 0.1713], ["N", 0.1667, 0.3333, 0.1713], ["N", 0.3333, 0.6667, 0.1713], ["N", 0.3333, 0.1667, 0.1713], ["N", 0.5, 0.5, 0.1713], ["N", 0.6667, 0.8333, 0.1713], ["N", 0.5, 0.0, 0.1713], ["N", 0.6667, 0.3333, 0.1713], ["N", 0.8333, 0.6667, 0.1713], ["N", 0.8333, 0.1667, 0.1713], ["Ga", 0.0, 0.5, 0.211], ["Ga", 0.1667, 0.8333, 0.211], ["Ga", 0.0, 0.0, 0.211], ["Ga", 0.1667, 0.3333, 0.211], ["Ga", 0.3333, 0.6667, 0.211], ["Ga", 0.3333, 0.1667, 0.211], ["Ga", 0.5, 0.5, 0.211], ["Ga", 0.6667, 0.8333, 0.211], ["Ga", 0.5, 0.0, 0.211], ["Ga", 0.6667, 0.3333, 0.211], ["Ga", 0.8333, 0.6667, 0.211], ["Ga", 0.8333, 0.1667, 0.211], ["N", 0.1667, 0.6667, 0.224], ["N", 0.3333, 1.0, 0.224], ["N", 0.1667, 0.1667, 0.224], ["N", 0.3333, 0.5, 0.224], ["N", 0.5, 0.8333, 0.224], ["N", 0.5, 0.3333, 0.224], ["N", 0.6667, 0.6667, 0.224], ["N", 0.8333, 1.0, 0.224], ["N", 0.6667, 0.1667, 0.224], ["N", 0.8333, 0.5, 0.224], ["N", 0.0, 0.8333, 0.224], ["N", 1.0, 0.3333, 0.224], ["H", 0.3333, 1.0, 0.2448], ["H", 0.1667, 0.1667, 0.2448], ["H", 0.3333, 0.5, 0.2448], ["H", 0.5, 0.8333, 0.2448], ["H", 0.6667, 0.6667, 0.2448], ["H", 0.6667, 0.1667, 0.2448], ["H", 0.8333, 0.5, 0.2448], ["H", 0.0, 0.8333, 0.2448], ["H", 1.0, 0.3333, 0.2448], ["O", 0.2059, 0.8622, 0.6065], ["O", 0.9978, 0.849, 0.9263], ["Nb", 0.3262, 0.7038, 0.7343], ["Nb", 0.2058, 0.6809, 0.6782], ["O", 0.4537, 0.515, 0.9105], ["Nb", 0.544, 0.8177, 0.7928], ["O", 0.3112, 0.1374, 0.9649], ["O", 0.365, 0.4596, 0.7857], ["O", 0.8845, 0.4558, 0.7566], ["O", 0.8242, 0.6193, 0.8494], ["O", 0.4531, 0.4097, 0.7101], ["Zr", 0.9547, 0.2777, 0.6759], ["O", 0.8172, 0.9916, 0.9164], ["O", 0.758, 0.5592, 0.6541], ["O", 0.7604, 0.0814, 0.6559], ["O", 0.1554, 0.3487, 0.962], ["O", 0.7058, 0.8391, 0.6079], ["O", 0.7116, 0.3573, 0.8077], ["O", 0.4762, 0.9978, 0.9625], ["Nb", 0.9993, 0.4048, 0.7383], ["O", 0.6344, 0.8968, 0.8776], ["O", 0.0578, 0.709, 0.6583], ["O", 0.2584, 0.7986, 0.7105], ["O", 0.009, 0.0434, 0.6079], ["O", 0.1531, 0.4011, 0.9118], ["Nb", 0.8396, 0.0036, 0.6318], ["O", 0.3739, 0.6755, 0.6955], ["Nb", 0.8543, 0.0929, 0.8327], ["Nb", 0.0084, 0.6608, 0.9354], ["Zr", 0.1183, 0.4107, 0.8653], ["O", 0.4626, 0.7958, 0.9159], ["O", 0.0239, 0.5237, 0.9633], ["O", 0.9047, 0.1826, 0.8031], ["Nb", 0.4165, 0.4002, 0.7487], ["O", 0.3522, 0.6525, 0.6049], ["O", 0.7536, 0.1539, 0.8592], ["O", 0.0276, 0.4894, 0.669], ["Nb", 0.1611, 0.011, 0.9394], ["Nb", 0.9883, 0.3534, 0.9373], ["O", 0.0906, 0.3641, 0.765], ["O", 0.1149, 0.5523, 0.7163], ["O", 0.8858, 0.2372, 0.9088], ["Zr", 0.2931, 0.3604, 0.9322], ["O", 0.3255, 0.84, 0.6554], ["Nb", 0.3308, 0.977, 0.6327], ["Nb", 0.3578, 0.5224, 0.6272], ["O", 0.0156, 0.2049, 0.8555], ["O", 0.9743, 0.6845, 0.8961], ["Nb", 0.3525, 0.8195, 0.9391], ["O", 0.3169, 0.5746, 0.8698], ["Nb", 0.695, 0.6636, 0.6342], ["O", 0.6445, 0.9655, 0.8149], ["O", 0.0163, 0.1568, 0.6508], ["O", 0.3106, 0.3393, 0.6527], ["Nb", 0.2312, 0.5057, 0.791], ["Nb", 0.1928, 0.1764, 0.6335], ["Nb", 0.7578, 0.4749, 0.7816], ["O", 0.2975, 0.2275, 0.7525], ["Zr", 0.3431, 0.4741, 0.6902], ["O", 0.518, 0.6004, 0.6541], ["Nb", 0.7571, 0.7223, 0.8269], ["O", 0.869, 0.2237, 0.9632], ["O", 0.8828, 0.2613, 0.7141], ["O", 0.001, 0.9939, 0.9637], ["O", 0.1489, 0.4483, 0.8241], ["O", 0.2099, 0.6365, 0.7656], ["O", 0.5088, 0.1308, 0.6511], ["O", 0.806, 0.8423, 0.6521], ["O", 0.6998, 0.8371, 0.9647], ["O", 0.6892, 0.4466, 0.8983], ["O", 0.4893, 0.8305, 0.7551], ["Nb", 0.8235, 0.8624, 0.9372], ["O", 0.4958, 0.0173, 0.6075], ["O", 0.6258, 0.3036, 0.9614], ["O", 0.4707, 0.4673, 0.9617], ["O", 0.676, 0.31, 0.6063], ["O", 0.8111, 0.332, 0.6521], ["O", 0.3749, 0.6979, 0.8076], ["O", 0.9137, 0.4704, 0.9212], ["O", 0.6449, 0.7266, 0.7955], ["O", 0.6073, 0.6601, 0.8509], ["O", 0.3134, 0.1526, 0.6071], ["O", 0.139, 0.3398, 0.6933], ["O", 0.8627, 0.9132, 0.8319], ["O", 0.594, 0.1206, 0.9115], ["Nb", 0.4951, 0.1628, 0.9377], ["Zr", 0.6211, 0.5087, 0.9306], ["O", 0.1453, 0.8174, 0.9631], ["O", 0.2158, 0.0418, 0.652], ["O", 0.7902, 0.1225, 0.6064], ["O", 0.4497, 0.2893, 0.9229], ["O", 0.3443, 0.5333, 0.7349], ["Nb", 0.7182, 0.0734, 0.8929], ["Nb", 0.9203, 0.5422, 0.6429], ["Nb", 0.6663, 0.1792, 0.6312], ["O", 0.9868, 0.5231, 0.6094], ["O", 0.817, 0.6372, 0.9579], ["O", 0.5957, 0.4389, 0.7627], ["O", 0.1727, 0.1546, 0.9193], ["O", 0.1808, 0.6992, 0.921], ["Nb", 0.8555, 0.5288, 0.8778], ["O", 0.7031, 0.707, 0.9148], ["O", 0.8292, 0.6523, 0.7978], ["O", 0.2612, 0.5571, 0.6545], ["Zr", 0.5044, 0.6798, 0.8839], ["O", 0.3141, 0.9881, 0.9243], ["O", 0.822, 0.6604, 0.6074], ["O", 0.2175, 0.3497, 0.6069], ["O", 0.5286, 0.5371, 0.6068], ["O", 0.9676, 0.4554, 0.8658], ["O", 0.3426, 0.699, 0.9656]]}, "structure_after_r2scan": {"lattice_angstrom": [[9.567, 5.524, 0.0], [-9.567, 5.524, 0.0], [0.0, 0.0, 49.227]], "sites_fractional": [["Ga", 0.0002, 0.5035, 0.5717], ["Ga", 0.172, 0.837, 0.5699], ["Ga", 0.0033, 0.0044, 0.5704], ["Ga", 0.1731, 0.3361, 0.5696], ["Ga", 0.337, 0.6684, 0.5682], ["Ga", 0.3344, 0.1673, 0.5698], ["Ga", 0.5072, 0.5055, 0.5693], ["Ga", 0.6721, 0.8351, 0.5706], ["Ga", 0.5012, 0.0021, 0.5701], ["Ga", 0.6697, 0.3332, 0.5695], ["Ga", 0.8352, 0.6672, 0.5707], ["Ga", 0.8307, 0.1632, 0.5695], ["N", 0.1679, 0.6673, 0.5574], ["N", 0.3367, 0.003, 0.5562], ["N", 0.1689, 0.1685, 0.5565], ["N", 0.3382, 0.5014, 0.5559], ["N", 0.5054, 0.837, 0.5575], ["N", 0.5026, 0.3352, 0.5577], ["N", 0.672, 0.6705, 0.5564], ["N", 0.8367, 0.0009, 0.5565], ["N", 0.6675, 0.1665, 0.5561], ["N", 0.8351, 0.5013, 0.557], ["N", 0.0029, 0.8359, 0.5582], ["N", 0.0018, 0.335, 0.5591], ["Ga", 0.1663, 0.6665, 0.5175], ["Ga", 0.334, 0.0006, 0.5171], ["Ga", 0.1668, 0.1667, 0.5172], ["Ga", 0.3341, 0.4998, 0.5168], ["Ga", 0.5016, 0.8345, 0.5175], ["Ga", 0.5003, 0.3335, 0.5176], ["Ga", 0.6677, 0.6675, 0.5172], ["Ga", 0.8338, 0.9998, 0.5173], ["Ga", 0.6664, 0.1664, 0.517], ["Ga", 0.8336, 0.5004, 0.5175], ["Ga", 0.0001, 0.8337, 0.5179], ["Ga", 0.0002, 0.3338, 0.5181], ["N", 0.0, 0.5, 0.5042], ["N", 0.1667, 0.8333, 0.5042], ["N", 0.0, 0.0, 0.5042], ["N", 0.1667, 0.3333, 0.5042], ["N", 0.3333, 0.6667, 0.5042], ["N", 0.3333, 0.1667, 0.5042], ["N", 0.5, 0.5, 0.5042], ["N", 0.6667, 0.8333, 0.5042], ["N", 0.5, 0.0, 0.5042], ["N", 0.6667, 0.3333, 0.5042], ["N", 0.8333, 0.6667, 0.5042], ["N", 0.8333, 0.1667, 0.5042], ["Ga", 0.0, 0.5, 0.4644], ["Ga", 0.1667, 0.8333, 0.4644], ["Ga", 0.0, 0.0, 0.4644], ["Ga", 0.1667, 0.3333, 0.4644], ["Ga", 0.3333, 0.6667, 0.4644], ["Ga", 0.3333, 0.1667, 0.4644], ["Ga", 0.5, 0.5, 0.4644], ["Ga", 0.6667, 0.8333, 0.4644], ["Ga", 0.5, 0.0, 0.4644], ["Ga", 0.6667, 0.3333, 0.4644], ["Ga", 0.8333, 0.6667, 0.4644], ["Ga", 0.8333, 0.1667, 0.4644], ["N", 0.1667, 0.6667, 0.4514], ["N", 0.3333, 1.0, 0.4514], ["N", 0.1667, 0.1667, 0.4514], ["N", 0.3333, 0.5, 0.4514], ["N", 0.5, 0.8333, 0.4514], ["N", 0.5, 0.3333, 0.4514], ["N", 0.6667, 0.6667, 0.4514], ["N", 0.8333, 1.0, 0.4514], ["N", 0.6667, 0.1667, 0.4514], ["N", 0.8333, 0.5, 0.4514], ["N", 0.0, 0.8333, 0.4514], ["N", 1.0, 0.3333, 0.4514], ["Ga", 0.1667, 0.6667, 0.4117], ["Ga", 0.3333, 1.0, 0.4117], ["Ga", 0.1667, 0.1667, 0.4117], ["Ga", 0.3333, 0.5, 0.4117], ["Ga", 0.5, 0.8333, 0.4117], ["Ga", 0.5, 0.3333, 0.4117], ["Ga", 0.6667, 0.6667, 0.4117], ["Ga", 0.8333, 1.0, 0.4117], ["Ga", 0.6667, 0.1667, 0.4117], ["Ga", 0.8333, 0.5, 0.4117], ["Ga", 0.0, 0.8333, 0.4117], ["Ga", 1.0, 0.3333, 0.4117], ["N", 0.0, 0.5, 0.3987], ["N", 0.1667, 0.8333, 0.3987], ["N", 0.0, 0.0, 0.3987], ["N", 0.1667, 0.3333, 0.3987], ["N", 0.3333, 0.6667, 0.3987], ["N", 0.3333, 0.1667, 0.3987], ["N", 0.5, 0.5, 0.3987], ["N", 0.6667, 0.8333, 0.3987], ["N", 0.5, 0.0, 0.3987], ["N", 0.6667, 0.3333, 0.3987], ["N", 0.8333, 0.6667, 0.3987], ["N", 0.8333, 0.1667, 0.3987], ["Ga", 0.0, 0.5, 0.3589], ["Ga", 0.1667, 0.8333, 0.3589], ["Ga", 0.0, 0.0, 0.3589], ["Ga", 0.1667, 0.3333, 0.3589], ["Ga", 0.3333, 0.6667, 0.3589], ["Ga", 0.3333, 0.1667, 0.3589], ["Ga", 0.5, 0.5, 0.3589], ["Ga", 0.6667, 0.8333, 0.3589], ["Ga", 0.5, 0.0, 0.3589], ["Ga", 0.6667, 0.3333, 0.3589], ["Ga", 0.8333, 0.6667, 0.3589], ["Ga", 0.8333, 0.1667, 0.3589], ["N", 0.1667, 0.6667, 0.3459], ["N", 0.3333, 1.0, 0.3459], ["N", 0.1667, 0.1667, 0.3459], ["N", 0.3333, 0.5, 0.3459], ["N", 0.5, 0.8333, 0.3459], ["N", 0.5, 0.3333, 0.3459], ["N", 0.6667, 0.6667, 0.3459], ["N", 0.8333, 1.0, 0.3459], ["N", 0.6667, 0.1667, 0.3459], ["N", 0.8333, 0.5, 0.3459], ["N", 0.0, 0.8333, 0.3459], ["N", 1.0, 0.3333, 0.3459], ["H", 0.3333, 1.0, 0.3252], ["H", 0.1667, 0.1667, 0.3252], ["H", 0.3333, 0.5, 0.3252], ["H", 0.5, 0.8333, 0.3252], ["H", 0.6667, 0.6667, 0.3252], ["H", 0.6667, 0.1667, 0.3252], ["H", 0.8333, 0.5, 0.3252], ["H", 0.0, 0.8333, 0.3252], ["H", 1.0, 0.3333, 0.3252], ["Ga", 0.0009, 0.5011, 0.0003], ["Ga", 0.1608, 0.8288, 0.0005], ["Ga", 0.9965, 0.9987, 0.001], ["Ga", 0.1619, 0.3337, 0.9997], ["Ga", 0.3311, 0.6667, 0.0018], ["Ga", 0.3287, 0.1627, 0.0019], ["Ga", 0.4927, 0.4941, 0.9989], ["Ga", 0.6669, 0.832, 0.001], ["Ga", 0.4958, 0.9972, 0.0004], ["Ga", 0.6613, 0.3289, 0.9989], ["Ga", 0.8273, 0.66, 0.9971], ["Ga", 0.8351, 0.1709, 0.9994], ["N", 0.1647, 0.6665, 0.0141], ["N", 0.3285, 0.9951, 0.0137], ["N", 0.1632, 0.1673, 0.0132], ["N", 0.3305, 0.4988, 0.0128], ["N", 0.5013, 0.834, 0.0133], ["N", 0.4969, 0.3304, 0.013], ["N", 0.6626, 0.6603, 0.012], ["N", 0.8322, 0.003, 0.013], ["N", 0.6644, 0.1647, 0.0121], ["N", 0.8289, 0.496, 0.0116], ["N", 0.9919, 0.8272, 0.0126], ["N", 0.9992, 0.3354, 0.0138], ["Ga", 0.1662, 0.6667, 0.0532], ["Ga", 0.3326, 0.9989, 0.053], ["Ga", 0.1661, 0.1672, 0.0528], ["Ga", 0.3331, 0.4995, 0.0525], ["Ga", 0.5006, 0.8339, 0.0529], ["Ga", 0.5002, 0.3335, 0.0526], ["Ga", 0.6665, 0.6651, 0.0521], ["Ga", 0.8334, 0.0011, 0.0527], ["Ga", 0.6667, 0.1668, 0.0522], ["Ga", 0.8326, 0.4998, 0.0519], ["Ga", 0.9983, 0.8317, 0.0523], ["Ga", 0.0002, 0.3338, 0.0529], ["N", 0.0, 0.5, 0.0658], ["N", 0.1667, 0.8333, 0.0658], ["N", 0.0, 0.0, 0.0658], ["N", 0.1667, 0.3333, 0.0658], ["N", 0.3333, 0.6667, 0.0658], ["N", 0.3333, 0.1667, 0.0658], ["N", 0.5, 0.5, 0.0658], ["N", 0.6667, 0.8333, 0.0658], ["N", 0.5, 0.0, 0.0658], ["N", 0.6667, 0.3333, 0.0658], ["N", 0.8333, 0.6667, 0.0658], ["N", 0.8333, 0.1667, 0.0658], ["Ga", 0.0, 0.5, 0.1055], ["Ga", 0.1667, 0.8333, 0.1055], ["Ga", 0.0, 0.0, 0.1055], ["Ga", 0.1667, 0.3333, 0.1055], ["Ga", 0.3333, 0.6667, 0.1055], ["Ga", 0.3333, 0.1667, 0.1055], ["Ga", 0.5, 0.5, 0.1055], ["Ga", 0.6667, 0.8333, 0.1055], ["Ga", 0.5, 0.0, 0.1055], ["Ga", 0.6667, 0.3333, 0.1055], ["Ga", 0.8333, 0.6667, 0.1055], ["Ga", 0.8333, 0.1667, 0.1055], ["N", 0.1667, 0.6667, 0.1185], ["N", 0.3333, 1.0, 0.1185], ["N", 0.1667, 0.1667, 0.1185], ["N", 0.3333, 0.5, 0.1185], ["N", 0.5, 0.8333, 0.1185], ["N", 0.5, 0.3333, 0.1185], ["N", 0.6667, 0.6667, 0.1185], ["N", 0.8333, 1.0, 0.1185], ["N", 0.6667, 0.1667, 0.1185], ["N", 0.8333, 0.5, 0.1185], ["N", 0.0, 0.8333, 0.1185], ["N", 1.0, 0.3333, 0.1185], ["Ga", 0.1667, 0.6667, 0.1583], ["Ga", 0.3333, 1.0, 0.1583], ["Ga", 0.1667, 0.1667, 0.1583], ["Ga", 0.3333, 0.5, 0.1583], ["Ga", 0.5, 0.8333, 0.1583], ["Ga", 0.5, 0.3333, 0.1583], ["Ga", 0.6667, 0.6667, 0.1583], ["Ga", 0.8333, 1.0, 0.1583], ["Ga", 0.6667, 0.1667, 0.1583], ["Ga", 0.8333, 0.5, 0.1583], ["Ga", 0.0, 0.8333, 0.1583], ["Ga", 1.0, 0.3333, 0.1583], ["N", 0.0, 0.5, 0.1713], ["N", 0.1667, 0.8333, 0.1713], ["N", 0.0, 0.0, 0.1713], ["N", 0.1667, 0.3333, 0.1713], ["N", 0.3333, 0.6667, 0.1713], ["N", 0.3333, 0.1667, 0.1713], ["N", 0.5, 0.5, 0.1713], ["N", 0.6667, 0.8333, 0.1713], ["N", 0.5, 0.0, 0.1713], ["N", 0.6667, 0.3333, 0.1713], ["N", 0.8333, 0.6667, 0.1713], ["N", 0.8333, 0.1667, 0.1713], ["Ga", 0.0, 0.5, 0.211], ["Ga", 0.1667, 0.8333, 0.211], ["Ga", 0.0, 0.0, 0.211], ["Ga", 0.1667, 0.3333, 0.211], ["Ga", 0.3333, 0.6667, 0.211], ["Ga", 0.3333, 0.1667, 0.211], ["Ga", 0.5, 0.5, 0.211], ["Ga", 0.6667, 0.8333, 0.211], ["Ga", 0.5, 0.0, 0.211], ["Ga", 0.6667, 0.3333, 0.211], ["Ga", 0.8333, 0.6667, 0.211], ["Ga", 0.8333, 0.1667, 0.211], ["N", 0.1667, 0.6667, 0.224], ["N", 0.3333, 1.0, 0.224], ["N", 0.1667, 0.1667, 0.224], ["N", 0.3333, 0.5, 0.224], ["N", 0.5, 0.8333, 0.224], ["N", 0.5, 0.3333, 0.224], ["N", 0.6667, 0.6667, 0.224], ["N", 0.8333, 1.0, 0.224], ["N", 0.6667, 0.1667, 0.224], ["N", 0.8333, 0.5, 0.224], ["N", 0.0, 0.8333, 0.224], ["N", 1.0, 0.3333, 0.224], ["H", 0.3333, 1.0, 0.2448], ["H", 0.1667, 0.1667, 0.2448], ["H", 0.3333, 0.5, 0.2448], ["H", 0.5, 0.8333, 0.2448], ["H", 0.6667, 0.6667, 0.2448], ["H", 0.6667, 0.1667, 0.2448], ["H", 0.8333, 0.5, 0.2448], ["H", 0.0, 0.8333, 0.2448], ["H", 1.0, 0.3333, 0.2448], ["O", 0.2047, 0.8611, 0.6064], ["O", 0.9968, 0.8461, 0.9256], ["Nb", 0.3117, 0.6915, 0.7339], ["Nb", 0.2008, 0.6739, 0.6778], ["O", 0.4491, 0.5102, 0.9108], ["Nb", 0.5225, 0.8059, 0.7937], ["O", 0.3088, 0.1377, 0.9647], ["O", 0.3536, 0.4463, 0.7853], ["O", 0.8721, 0.4459, 0.758], ["O", 0.815, 0.6099, 0.8495], ["O", 0.4504, 0.4036, 0.7106], ["Zr", 0.9541, 0.2788, 0.6766], ["O", 0.8171, 0.9862, 0.916], ["O", 0.754, 0.5565, 0.6544], ["O", 0.7554, 0.0771, 0.6557], ["O", 0.1528, 0.3446, 0.9622], ["O", 0.7075, 0.8379, 0.6077], ["O", 0.7019, 0.3366, 0.8096], ["O", 0.4736, 0.997, 0.9627], ["Nb", 0.0003, 0.4105, 0.7405], ["O", 0.6365, 0.8898, 0.8769], ["O", 0.0535, 0.7048, 0.6572], ["O", 0.2528, 0.793, 0.7105], ["O", 0.0082, 0.0424, 0.6077], ["O", 0.1472, 0.3925, 0.9122], ["Nb", 0.8386, 0.0024, 0.6319], ["O", 0.3691, 0.6718, 0.6956], ["Nb", 0.8343, 0.0736, 0.8334], ["Nb", 0.0045, 0.656, 0.9351], ["Zr", 0.1059, 0.394, 0.8662], ["O", 0.4586, 0.797, 0.9151], ["O", 0.019, 0.5206, 0.9631], ["O", 0.8913, 0.1631, 0.804], ["Nb", 0.3986, 0.381, 0.7485], ["O", 0.3518, 0.6501, 0.6048], ["O", 0.7384, 0.146, 0.8598], ["O", 0.0259, 0.4874, 0.6677], ["Nb", 0.1584, 0.0072, 0.9393], ["Nb", 0.9827, 0.3469, 0.937], ["O", 0.0761, 0.3454, 0.7664], ["O", 0.1082, 0.5479, 0.7148], ["O", 0.8812, 0.2309, 0.9085], ["Zr", 0.2902, 0.3551, 0.9326], ["O", 0.321, 0.8366, 0.6555], ["Nb", 0.3281, 0.9746, 0.6329], ["Nb", 0.3572, 0.52, 0.627], ["O", 0.9925, 0.1855, 0.8567], ["O", 0.9646, 0.6759, 0.8962], ["Nb", 0.3495, 0.8198, 0.9389], ["O", 0.305, 0.5647, 0.8705], ["Nb", 0.6948, 0.662, 0.6346], ["O", 0.6237, 0.9538, 0.8159], ["O", 0.014, 0.1571, 0.6503], ["O", 0.3107, 0.3375, 0.6523], ["Nb", 0.2168, 0.4862, 0.7918], ["Nb", 0.1907, 0.1743, 0.6333], ["Nb", 0.7335, 0.446, 0.7825], ["O", 0.2661, 0.2127, 0.7494], ["Zr", 0.3441, 0.4714, 0.6901], ["O", 0.5176, 0.5991, 0.6542], ["Nb", 0.7375, 0.7047, 0.827], ["O", 0.865, 0.2189, 0.9631], ["O", 0.8896, 0.2713, 0.715], ["O", 0.999, 0.9892, 0.9637], ["O", 0.1405, 0.4228, 0.8252], ["O", 0.1826, 0.6062, 0.7641], ["O", 0.5051, 0.1283, 0.6509], ["O", 0.8067, 0.8418, 0.6521], ["O", 0.6984, 0.8345, 0.9645], ["O", 0.6836, 0.4386, 0.8986], ["O", 0.4669, 0.8156, 0.7563], ["Nb", 0.8214, 0.8571, 0.937], ["O", 0.4942, 0.0144, 0.6076], ["O", 0.6254, 0.3056, 0.9611], ["O", 0.4692, 0.4653, 0.9617], ["O", 0.6762, 0.3078, 0.6063], ["O", 0.8085, 0.33, 0.6518], ["O", 0.3497, 0.681, 0.8072], ["O", 0.9101, 0.4651, 0.9208], ["O", 0.6225, 0.7149, 0.7961], ["O", 0.5887, 0.6418, 0.851], ["O", 0.3123, 0.1521, 0.607], ["O", 0.1404, 0.3391, 0.6918], ["O", 0.8445, 0.895, 0.8315], ["O", 0.5898, 0.1151, 0.912], ["Nb", 0.4936, 0.1611, 0.9377], ["Zr", 0.6184, 0.5041, 0.9307], ["O", 0.145, 0.8172, 0.9629], ["O", 0.2104, 0.0377, 0.6517], ["O", 0.7882, 0.12, 0.6062], ["O", 0.4457, 0.2853, 0.9227], ["O", 0.3336, 0.5221, 0.7341], ["Nb", 0.7121, 0.0652, 0.8929], ["Nb", 0.9163, 0.5398, 0.6417], ["Nb", 0.6647, 0.1762, 0.6313], ["O", 0.9886, 0.5195, 0.6089], ["O", 0.8173, 0.6363, 0.958], ["O", 0.5652, 0.3918, 0.7641], ["O", 0.1688, 0.1501, 0.9193], ["O", 0.1776, 0.6981, 0.9208], ["Nb", 0.8481, 0.5193, 0.8776], ["O", 0.7001, 0.7014, 0.915], ["O", 0.7935, 0.6233, 0.7976], ["O", 0.2613, 0.556, 0.6542], ["Zr", 0.4933, 0.6719, 0.884], ["O", 0.3128, 0.9866, 0.9242], ["O", 0.8229, 0.6538, 0.608], ["O", 0.2168, 0.3478, 0.6066], ["O", 0.5283, 0.5354, 0.6069], ["O", 0.9632, 0.4491, 0.8655], ["O", 0.3398, 0.6986, 0.9652]]}, "definitions": "The barrier for holes is the channel's valence edge less the insulator's, and that for electrons is the insulator's conduction edge less the channel's. By our own rule, the glass's valence edge passes over one filled level for every 20 anions, which in oxides usually puts it 0.2 to 0.7 eV under the highest, and with nitrogen can put it further. Its conduction edge passes over up to as many empty levels that are spread over fewer than ten atoms.", "run_times": ["r²SCAN and HSE06 on the channel's crystal (4 atoms): 11 s on 16 vCPUs (Intel Xeon).", "melt, quench and vibrations of the glass with PET-MAD, 6 runs (102 atoms): 2,192 to 2,818 s each on 4 vCPUs (AMD EPYC).", "r²SCAN relaxation of the glass in the DFT code, 6 runs (102 atoms): 332 to 921 s each on 16 vCPUs (AMD EPYC, Intel Xeon).", "levels of the glass in the DFT code, once with HSE06 and twice with dielectric-dependent PBE0, 6 runs (102 atoms): 300 to 539 s each on 16 vCPUs (AMD EPYC).", "melt and quench of the insulator on the channel with PET-MAD, 10 runs (279 atoms): 757 to 2,147 s each on 16 vCPUs (AMD EPYC, Intel Xeon).", "r²SCAN relaxation of the stack in the DFT code, 10 runs (369 atoms): 416 to 906 s each on 16 vCPUs (AMD EPYC, Intel Xeon)."]}